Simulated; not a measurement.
{"formula": "La7Rh3", "space_group": "P6_3mc", "property": "electron–phonon coupling and superconductivity", "method": {"name": "Harmonic phonons and their coupling to the electrons by linear response in r²SCAN, without spin–orbit coupling, and then the isotropic Eliashberg equations, with an assumed μ* of 0.13, the conventional value (arXiv:cond-mat/9604124), which we take at the phonons' root mean square energy", "program": "dft", "known_error": "In our tests on 39 superconductors it gave 0.3 to 5.5 times the measured transition temperature, and typically 1.3 times, on 20 its λ was typically 1.5 times the value inferred from experiment, and a few metals that hardly superconduct, or don't, got transitions of up to 12 K."}, "notes": ["The mesh of phonons stands for a supercell 13 Å wide. The electrons' smearing of 0.4 eV, with which the phonons were calculated, can hide a weak charge-density wave. For the sums over the Fermi surface, the phonons and their coupling were interpolated onto a much denser mesh.", "Our own script gets the gap at 0 K, which is Δ and not 2Δ, from the isotropic transition by Mitrović's fit, the coherence length from that gap, and the penetration depth from λ and the plasma energy, as means over directions for a crystal without defects."], "caution": "Some of these results are doubtful; see the notes after them.", "values": {"electron_phonon_coupling_lambda": 0.87, "lambda_by_the_element_that_moves": {"La": 0.6, "Rh": 0.27}, "three_lowest_branches_share_of_lambda_percent": 10, "most_strongly_coupled_share_of_the_zone_that_gives_half_of_lambda_percent": 45, "superconducting_temperature_K": 3.6, "superconducting_temperature_at_other_mu_star_K": {"0.10": 4.5, "0.16": 2.8}, "superconducting_temperature_anisotropic_K": 3.5, "superconducting_temperature_by_mcmillans_formula_K": 3.7, "superconducting_temperature_by_allen_and_dynes_formula_K": 3.9, "superconducting_gap_meV": 0.58, "gap_spread_percent": 16, "london_penetration_depth_nm": 140, "coherence_length_nm": 41, "sommerfeld_coefficient_with_phonon_enhancement_mJ_per_K2_per_mol_of_formula_units": 42, "states_of_both_spins_at_fermi_level_per_eV_per_atom": 0.96, "plasma_energy_eV": 1.9, "root_mean_square_fermi_speed_1e6_m_per_s": 0.21, "coupling_weighted_logarithmic_mean_phonon_energy_meV": 7.1, "coupling_weighted_root_mean_square_phonon_energy_meV": 8.4, "lambda_times_mean_square_phonon_energy_meV2": 61, "phonon_energy_below_which_half_of_lambda_lies_meV": 7.2, "highest_phonon_energy_meV": 17}, "measured": ["Measured: electron–phonon coupling constant 0.64 (by McMillan's formula, McMillan formula from Tc and heat-capacity Debye temperature).", "Measured: superconducting temperature 2.58 K (D10_2)."], "structure": {"cell": {"a": 10.098, "c": 6.659}, "sites": [["La", "2b", "1/3", "2/3", 0], ["La", "6c", 0.1243, 0.8757, 0.245], ["La", "6c", 0.4628, 0.5372, 0.5427], ["Rh", "6c", 0.1871, 0.8129, 0.7744]], "relaxed_in": "r²SCAN", "starting_structure": "a calculated one from the Materials Project"}, "ground_state": {"method": "r²SCAN", "program": "dft", "energy_above_hull_meV_per_atom": 0, "magnetic_order": "none"}, "notes_on_the_results": {"notes": ["The density of states is averaged over much less than 0.1 eV, and a mean over that range differs from it.", "The anisotropic transition temperature is from equations that let the gap vary over the Fermi surface, and follow the density of states away from the Fermi level. At a quarter of that temperature, the middle 90% of the states at the Fermi level have gaps of 0.52 to 0.61 meV, a spread of 16% of their mean.", "With an eighth of the points on the mesh for the Fermi surface, λ comes out within 1%, and the transition within 0.1 K. The density of states on the mesh for the Fermi surface is 10% below the converged one, so λ is probably about as much too low. The figure that is given for the states at the Fermi level is the converged one, and not the mesh's. There were 2 runs, in which the phonons' mesh, the k-points and the Fermi surface's mesh stood for supercells of the following widths. At 13, 27 and 80 Å, the Fermi surface wasn't well resolved, and λ was 0.87. The run at 13, 27 and 107 Å gave this result. The phonons' own mesh wasn't refined."]}, "run_times": {"this_property": ["r²SCAN single point (20 atoms, 36 k-points): 54 s on 4 vCPUs (Intel Xeon).", "r²SCAN single point (20 atoms, 200 k-points): 26 s on 16 vCPUs (Intel Xeon).", "r²SCAN relaxation (20 atoms, 96 k-points, 2 steps): 15 s on 16 vCPUs (AMD EPYC).", "r²SCAN DFPT electron–phonon coupling with its ground state, Boltzmann resistivity and Eliashberg equations, 2 runs (20 atoms, 4×4×4 k-mesh, 2×2×2 q-mesh): 62 min (12×12×12 fine k- and q-mesh) and 72 min (16×16×16 fine k- and q-mesh) on 60 vCPUs (Intel Xeon).", "Together these used 134 vCPU-hours."]}}